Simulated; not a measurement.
{"formula": "K4Np3S8", "space_group": "R-3m", "property": "magnetic ground state among collinear orders", "method": {"name": "r²SCAN+rVV10", "program": "dft", "known_error": "On compounds of Ce, Yb and the actinides in our tests, it told rightly whether a magnet has a net moment or is an antiferromagnet in 29 of 41, and gave moments to 30 of 43 that have no magnetic order."}, "notes": ["The moments are spins alone, and a site's is that within a sphere whose radius is about 0.4 of its atom's shortest bond.", "A label such as S2 counts that element's sites, in the structure's order.", "A partly filled 5f shell has several states in r²SCAN, and a calculation can end in one that is up to 0.1 eV per atom above the lowest, with another gap and another ranking of the magnetic orders.", "The moments on neptunium are the spins alone, without the orbital moment, which opposes the spin and is usually as large or larger. The real moments on neptunium, and their order, may be quite different, or they may vanish.", "The fillings of the 5f orbitals in these states weren't compared, so some of the difference between them may not be a coupling of the spins.", "r²SCAN puts the filled 5f levels of neptunium too high and the empty ones too low, so the real gap may be much wider than r²SCAN's."], "caution": "Some of these results are doubtful; see the notes after them.", "structure": {"cell": {"a": 8.235, "c": 23.112}, "sites": [["K", "3a", 0, 0, 0], ["K", "3b", 0, 0, 0.5], ["K", "6c", 0, 0, 0.3574], ["Np", "9d", 0.5, 0, 0.5], ["S", "6c", 0, 0, 0.2271], ["S", "18h", 0.1497, 0.8503, 0.1031]], "relaxed_in": "r²SCAN+rVV10", "starting_structure": "a calculated one from the Alexandria database"}, "values": {"magnetic_order": "antiferromagnetic", "kind_of_order_is_decided_in_this_method": true, "net_moment_μB_per_formula_unit": 0.0, "site_moments_μB": {"Np": [2.94, -2.94], "S2": [0.07, -0.07, 0.0]}, "list_of_orders": [{"order": "the ground state's order (spins opposed in 2/3 of the Np–Np pairs at 4.12 Å, 1/3 at 7.13 Å and 1/3 at 8.06 Å)", "energy_meV_per_magnetic_atom": -76}, {"order": "spins opposed in 2/3 of the Np–Np pairs at 4.12 Å, 2/3 at 7.13 Å and 1/3 at 8.06 Å", "energy_meV_per_magnetic_atom": -75}, {"order": "spins opposed in 2/3 of the Np–Np pairs at 4.12 Å, 2/3 at 7.13 Å and 2/3 at 8.06 Å", "energy_meV_per_magnetic_atom": -75}, {"order": "parallel spins", "energy_meV_per_magnetic_atom": 0}]}, "ground_state": {"method": "r²SCAN+rVV10", "program": "dft", "energy_above_hull_meV_per_atom": 85}, "notes_on_the_results": {"notes": ["By their coarse meshes of k-points, the list's energies can be several meV off.", "Spins are opposed in 2/3 of the Np–Np pairs at 4.12 Å. The spins form (110) layers 2.1 Å apart, two up and two down.", "This is the lowest state found from six collinear starts. The list's distances and energies, per Np, are from rougher runs with fewer k-points, on the structure relaxed from parallel spins. With the full k-points, and relaxed only where that promised a gain, this state lies 76 meV per Np below parallel spins. Relaxing this order promised next to no gain, so its structure is the one to which the parallel start relaxed. The list leaves out further states, from +79 up.", "Its bands and formation energy have no values with spin–orbit coupling, since the further runs for that didn't find the crystal's gap again, even without the coupling.", "The sizes of their spin moments in μB with the coupling, and in brackets without it, are: Np 2.77 (2.94)."]}}